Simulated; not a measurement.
{"formula": "La2GdV2N6", "space_group": "I4/mmm", "property": "relaxed structure and formation energy", "method": {"name": "r²SCAN", "program": "dft", "known_error": "On compounds other than oxides and halides in our tests, it missed measured formation enthalpies by 0.06 eV per atom and volumes by 1.6% on average. Its competing phases and elements may have used any of our builds. Put on one zero, their energies agreed within 0.13 meV per atom in nine of ten, but about one magnetic run in fifty ended in another state."}, "notes": ["A learned potential took the relaxation's first steps, and DFT finished it. No distortion of lower symmetry was looked for, except any that an order of spins or orbitals brings, so the crystal may be unstable against one.", "The hull is built from a list of measured and predicted phases of these elements, in the same method. Most of those were relaxed by a learned potential and then loosely by DFT, which in a few left the potential's cell as it was.", "In our tests the cohesive energies of 22 transition metals missed by 0.4 eV per atom on average, and a compound carries its elements' errors in proportion.", "The states at the Fermi level are averaged over about 0.1 eV.", "A label such as N1 counts that element's sites, in the structure's order.", "Our list of phases has no other structure of this formula, so none was compared.", "r²SCAN can choose the wrong magnetic order in a metal."], "caution": "Some of these results are doubtful; see the notes after them.", "values": {"formation_energy_eV_per_atom": -1.536, "energy_above_hull_meV_per_atom": 0, "cohesive_energy_eV_per_atom": 6.08, "band_gap_eV": 0.0, "states_at_fermi_level_per_eV_per_atom": 0.28, "unenhanced_sommerfeld_coefficient_mJ_per_K2_per_mol_of_atoms": 0.66, "density_g_per_cm3": 7.05, "volume_Å3_per_atom": 13.3, "magnetic_order": "antiferromagnetic", "kind_of_order_is_decided_in_this_method": false, "net_moment_μB_per_formula_unit": 0.0, "dimensions_of_bonding": 3, "is_polar": false, "nearest_neighbours_Å": {"V–N": 1.8, "Gd–N": 2.51, "La–N": 2.6}, "neighbours": {"La": "9 N (1 at 2.60, 4 at 2.68 and 4 at 2.75 Å), 4 V at 3.13 Å, 1 Gd at 3.45 Å and 8 La (4 at 3.87 and 4 at 3.97 Å)", "Gd": "8 N at 2.51 Å, 8 V at 3.35 Å and 2 La at 3.45 Å [GdN₈ cube]", "V": "5 N (1 at 1.80 and 4 at 1.96 Å), 4 La at 3.13 Å and 4 Gd at 3.35 Å", "N1": "1 V at 1.80 Å and 5 La (1 at 2.60 and 4 at 2.75 Å)", "N2": "2 V at 1.96 Å (161° apart), 2 Gd at 2.51 Å and 2 La at 2.68 Å"}, "shortest_distances_of_other_pairs_Å": {"Gd–Gd": 3.87, "V–V": 3.87}, "lowest_mixture_of_other_formulas": [{"formula": "La3V2N6", "space_group": "I4/mmm", "share_of_atoms": 0.667, "formation_energy_eV_per_atom": -1.533, "structure_is_from": "the Materials Project"}, {"formula": "Gd3V2N6", "space_group": "I4/mmm", "share_of_atoms": 0.333, "formation_energy_eV_per_atom": -1.532, "structure_is_by_analogy": true}], "energy_above_that_mixture_meV_per_atom": -4}, "structure": {"cell": {"a": 3.866, "c": 19.574}, "sites": [["La", "4e", 0, 0, 0.1765], ["Gd", "2a", 0, 0, 0], ["V", "4e", 0, 0, 0.4011], ["N", "4e", 0, 0, 0.3091], ["N", "8g", 0, 0.5, 0.0819]], "relaxed_in": "r²SCAN", "before_relaxation": {"source": "a calculated one from the Open Quantum Materials Database", "space_group": "I4/mmm", "cell": {"a": 3.859, "c": 19.515}, "sites": [["La", "4e", 0, 0, 0.177], ["Gd", "2a", 0, 0, 0], ["V", "4e", 0, 0, 0.4015], ["N", "4e", 0, 0, 0.3077], ["N", "8g", 0, 0.5, 0.0817]]}}, "notes_on_the_results": {"notes": ["Through its 9 N, La shares faces with 4 La, 1 Gd and 4 V, edges with 4 La, and corners with 4 La, 4 Gd and 1 V. Through its 8 N, Gd shares faces with 2 La, edges with 4 Gd and 8 V, and corners with 8 La. Through its 5 N, V shares faces with 4 La, edges with 4 Gd, and corners with 1 La and 4 V (V–N–V 161°).", "The formation energy is relative to double hcp La, ferromagnetic hcp Gd, bcc V and N₂ molecules.", "The magnetic order is undecided, since the lowest states are too close to rank with confidence."]}, "run_times": {"relaxation_and_ground_state": ["The learned potential PET-OMat, first guess at the structure, which DFT may not use (11 atoms): 10 s on 4 vCPUs (Intel Xeon).", "r²SCAN single point, 6 runs (11 atoms, spin-polarised): from 14 s (128 k-points, light settings) to 24 s (392 k-points, light settings) on 4 vCPUs (Intel Xeon), summing to 1.9 min.", "r²SCAN single point, 9 runs (spin-polarised): from 6 s (11 atoms, 675 k-points) to 2.5 min (22 atoms, 400 k-points) on 16 vCPUs, summing to 5.1 min.", "r²SCAN relaxation, 2 runs (11 atoms, 256 k-points, spin-polarised): 13 s (7 steps) and 31 s (6 steps) on 16 vCPUs.", "r²SCAN single point with band energies (22 atoms, 400 k-points, bands at 225 k-points, spin-polarised): 44 s on 16 vCPUs (AMD EPYC).", "Together these used 1.9 vCPU-hours."]}}